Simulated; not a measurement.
{"what": "The passage of one In atom through graphene with a divacancy whose 4 rim atoms are replaced by N and O in turn.", "series": ["Metals through graphene with a divacancy whose 4 rim atoms are replaced by N and O in turn (the metal changes)", "In through openings in graphene (the opening changes)"], "method": "Plane-wave PAW DFT in our DFT code, with a smooth cutoff about 540 eV, Gaussian smearing of 0.05 eV, a dipole correction and a search for lower electronic states at each minimum and top. Structures, and every value that names no other method, are from r²SCAN+rVV10 on a shifted 2×2 k-mesh, at its own lattice constant. The values of HSE06+rVV10, rev-vdW-DF2, RPBE are single points at those structures, and not their own minima or saddles. HSE06's rVV10 has our DFT code's own fitted damping. RPBE has no dispersion. Each value under energies includes the change that r²SCAN+rVV10 gave on a shifted 4×4 k-mesh. The periodic cell is neutral, with one guest, and the sheet free-standing, with no substrate, metal film or field. Energies are static, with no zero-point or thermal terms, and with collinear spin and no spin–orbit coupling.", "search": "The learned potential PET-MAD-S 1.6 proposed the structures: it dropped the atom on up to ten spots of each face (or of one, where they're alike) and put it at 16 random places in the sheet, all within 2.5 Å of the defect's middle, and relaxed 8 ways through, of which 2 had their minima relaxed in DFT. The minima and tops given here were then relaxed in r²SCAN+rVV10, with every atom free and the cell fixed, the tops by a climbing elastic band. The atom was also dropped into the widest channel in r²SCAN+rVV10 itself. The path is the lowest over all those hops, which may be joined through copies by symmetry. Hops that looked far lower than the highest weren't climbed. No path was tried on which the atom stays behind in place of one of the sheet's, so a lower route may exist.", "lab_check": "The barriers are unchecked, as we found no measured one for a metal's passage through a known opening. Against related measurements, mostly on supported sheets or bulk crystals, r²SCAN+rVV10 missed two of our marks. Taking a top under the free atom's energy plus 0.3 eV as passable, it gave 4 of 5 reported outcomes (3 of them inferred with DFT's help), but not the only one that was blocked, Au at bilayer silica. For K on graphene it gave a binding 46% (0.46 eV) stronger, and a height just over 7% lower, than those on graphite, against marks of 25% and 7%. It met our marks on 6 bond lengths in graphene's holes (1.2% off on average; 4 are EXAFS fits of N-doped carbon powders) and on adatoms' sites and magnetism (5 of 6 right, but not Co's site).", "known_errors": "The search can miss a lower path or minimum. A second one, with other random starts and twice the effort, moved 5 of 58 random cases' barriers by over 0.1 eV: one down by 0.4 eV (53%), and four up by 8 to 14%. Another learned potential led DFT to a barrier over 0.1 eV lower in 2 of 27 (by 4 to 5%), and to such a deeper minimum in 1 of 28 (by 7% of its binding). Cells about twice as large moved 10 barriers by 0.05 eV on average (1.5% of their mean, but 45% of the smallest), and their binding energies by up to 7%, though the cases that depend most on the k-mesh weren't among them. In 4 cases VASP, on the same structures, differed by up to 0.02 eV in the barrier (at most 8%) and up to 0.13 eV in the binding energy (29% of that one).", "definitions": "A minimum counts if the guest has pulled none of the sheet's atoms from its place and lies within 3.3 Å of the defect's axis, or else only where no other was found. A landing is the lowest such one that an atom dropped from that side relaxed into, which can lie within the sheet, or at which the proposed paths stopped at over 0.5 Å from the middle on that side, if the way from there has the same top. A barrier is the path's top over that landing, so it leaves out the energy to get away again afterwards. The binding energy is the free atom's and the empty sheet's, less that of the deepest minimum that counts, which needn't lie on the path. A height is over the sheet's middle plane, as that lies about the atom. The solid metal is tetragonal In.", "empty_sheet": {"cell": "C66O2N2", "unstrained_lattice_constant_A": 2.455, "faces_are_alike": true, "widest_straight_channel_radius_to_the_nuclei_A": 1.89, "buckling_A": 0.01, "cell_moment_muB": {"r²SCAN+rVV10": 0.0, "HSE06+rVV10": 0.0, "rev-vdW-DF2": 0.0, "RPBE": 0.0}, "work_function_of_the_upper_face_eV": 4.34, "about": "This is the lowest form that was found from starts near the plain cut. One whose atoms have hopped to other sites could be lower.", "largest_move_as_the_opening_relaxed_A": 0.11}, "free_atom_moment_muB": {"r²SCAN+rVV10": 1.0, "HSE06+rVV10": 1.0, "rev-vdW-DF2": 1.0, "RPBE": 1.0}, "energies": {"barrier_from_above_eV": {"r²SCAN+rVV10": 2.26, "HSE06+rVV10": 2.48, "rev-vdW-DF2": 2.3, "RPBE": 2.1}, "binding_energy_eV": {"r²SCAN+rVV10": 2.62, "HSE06+rVV10": 2.51, "rev-vdW-DF2": 2.42, "RPBE": 1.63}, "top_over_the_free_atom_eV": {"r²SCAN+rVV10": -0.36, "HSE06+rVV10": -0.03, "rev-vdW-DF2": -0.13, "RPBE": 0.47}, "deepest_minimum_over_the_solid_metal_eV": {"r²SCAN+rVV10": 0.03}, "top_over_the_solid_metal_eV": {"r²SCAN+rVV10": 2.29}, "deepest_minimum_over_an_adatom_on_the_perfect_sheet_eV": {"r²SCAN+rVV10": -1.68, "HSE06+rVV10": -1.57, "rev-vdW-DF2": -1.48, "RPBE": -1.27}, "top_over_an_adatom_on_the_perfect_sheet_eV": {"r²SCAN+rVV10": 0.58, "HSE06+rVV10": 0.91, "rev-vdW-DF2": 0.81, "RPBE": 0.84}}, "agreement": {"barrier_from_above": "The 4 functionals span 0.38 eV (17% of r²SCAN+rVV10's value), and agree on the sign.", "binding_energy": "The 4 functionals span 0.99 eV (38% of r²SCAN+rVV10's value), and agree on the sign.", "top_over_the_free_atom": "The 4 functionals span 0.83 eV (231% of r²SCAN+rVV10's value), and differ in sign."}, "rates": {"about": "log₁₀ of the passages a second of an atom at the upper landing, by Arrhenius's law with an assumed, and not calculated, attempt frequency of 10¹³ per second. It leaves out getting away on the far side, and the atom's leaving by easier ways.", "at_100_C": {"r²SCAN+rVV10": -17.5, "HSE06+rVV10": -20.5, "rev-vdW-DF2": -18.1, "RPBE": -15.4, "spread_in_decades": 5.1}, "at_400_C": {"r²SCAN+rVV10": -3.9, "HSE06+rVV10": -5.6, "rev-vdW-DF2": -4.2, "RPBE": -2.7, "spread_in_decades": 2.8}}, "landing_from_above": {"height_A": 1.67, "nearest_neighbours_A": {"N": [2.46, 2.46], "O": [2.56, 2.56]}, "guest_hirshfeld_moment_muB": 0.0, "guest_bader_charge_e": 0.77, "largest_move_of_a_sheet_atom_A": 0.14, "cell_moment_muB": {"r²SCAN+rVV10": 0.0, "HSE06+rVV10": 0.0, "rev-vdW-DF2": 0.0, "RPBE": 0.0}, "work_function_of_the_upper_face_eV": 3.85}, "top_of_the_path": {"height_A": -1.38, "nearest_neighbours_A": {"O": [2.24], "N": [2.42, 2.5]}, "guest_hirshfeld_moment_muB": 0.21, "guest_bader_charge_e": 0.92, "sheet_bonds_opened": ["C–O from 1.37 to 2.59 Å"], "largest_move_of_a_sheet_atom_A": 1.96, "cell_moment_muB": {"r²SCAN+rVV10": 1.0, "HSE06+rVV10": 1.0, "rev-vdW-DF2": 1.0, "RPBE": 1.0}, "work_function_of_the_upper_face_eV": 4.3, "energy_of_bending_the_sheet_alone_eV": 3.7}, "path": {"about": "From above to below, in r²SCAN+rVV10, without the finer mesh. Energies count from the landing from above, and the images' include the smearing's entropy.", "steps": [{"minimum_eV": 0.0, "height_A": 1.67, "nearest_neighbours_A": {"N": [2.46, 2.46], "O": [2.56, 2.56]}}, {"hop": "climbed", "top_eV": 2.1, "images_height_A": [1.67, 1.62, 1.42, 0.81, 0.22], "images_eV": [0.0, 0.24, 2.1, 2.0, 1.73], "images_cell_moment_muB": [0.0, 0.0, 1.0, 1.0, 0.0]}, {"minimum_eV": 1.73, "height_A": 0.22, "nearest_neighbours_A": {"N": [2.04, 2.2], "C": [2.1], "O": [2.16]}}, {"hop": "climbed", "top_eV": 2.36, "images_height_A": [0.22, -0.07, -0.79, -1.38, -1.68, -1.67], "images_eV": [1.73, 1.8, 1.94, 2.36, 1.99, 0.0], "images_cell_moment_muB": [0.0, 0.0, 1.0, 1.0, 0.0, 0.0]}, {"minimum_eV": 0.0, "height_A": -1.67, "nearest_neighbours_A": {"N": [2.46, 2.46], "O": [2.56, 2.56]}}], "crosses_this_far_from_the_axis_A": 0.7, "higher_paths_tops_eV": [3.75]}, "structures": {"about": "Cartesian positions in Å, from r²SCAN+rVV10, of the guest and of 24 of the sheet's atoms about its way.", "cell": [[14.728, 0.0, 0.0], [-7.364, 12.755, 0.0], [0.0, 0.0, 14.0]], "empty": ["C -1.78 2.49 0.00", "O -0.57 1.84 0.00", "C -1.82 3.90 0.00", "C 1.82 -3.90 0.00", "O 0.57 -1.84 0.00", "C 1.78 -2.49 0.00", "N 1.84 0.41 0.00", "C 2.99 -0.27 0.00", "C 0.62 2.51 0.00", "C 1.84 1.75 0.00", "C 0.63 3.90 0.00", "C 2.97 -1.73 0.00", "C 4.28 0.38 0.00", "C 3.06 2.50 0.00", "C -4.28 -0.38 0.00", "C -4.29 -1.79 0.00", "C -3.06 -2.50 0.00", "C -2.99 0.27 0.00", "N -1.84 -0.41 0.00", "C -2.97 1.73 0.00", "C -0.63 -3.90 0.00", "C 0.61 -4.62 0.00", "C -1.84 -1.75 0.00", "C -0.62 -2.51 0.00"], "landing_from_above": ["In 0.00 0.00 1.72", "C -1.79 2.50 0.06", "O -0.57 1.85 0.06", "C -1.82 3.90 0.02", "C 1.82 -3.90 0.02", "O 0.57 -1.85 0.05", "C 1.79 -2.50 0.06", "N 1.83 0.42 0.14", "C 2.99 -0.28 0.08", "C 0.64 2.54 0.01", "C 1.84 1.78 0.03", "C 0.63 3.92 -0.03", "C 2.97 -1.73 0.08", "C 4.27 0.37 0.02", "C 3.07 2.51 -0.03", "C -4.27 -0.37 0.02", "C -4.29 -1.79 -0.01", "C -3.07 -2.51 -0.03", "C -2.99 0.28 0.08", "N -1.83 -0.42 0.14", "C -2.97 1.73 0.09", "C -0.63 -3.92 -0.03", "C 0.60 -4.64 -0.02", "C -1.84 -1.78 0.03", "C -0.64 -2.54 0.01"], "top_of_the_path": ["In -0.01 -0.34 -1.64", "C -1.81 2.49 0.03", "O -0.59 1.84 -0.01", "C -1.83 3.90 0.07", "C 1.87 -3.92 -0.37", "O 1.30 -2.15 -1.80", "C 2.01 -2.55 -0.84", "N 1.84 0.38 -0.25", "C 3.02 -0.30 -0.21", "C 0.62 2.50 0.02", "C 1.83 1.75 -0.07", "C 0.62 3.90 0.09", "C 3.07 -1.74 -0.30", "C 4.27 0.38 -0.03", "C 3.05 2.49 0.01", "C -4.32 -0.36 0.18", "C -4.34 -1.78 0.21", "C -3.13 -2.50 0.14", "C -3.05 0.29 0.08", "N -1.92 -0.40 -0.04", "C -3.01 1.75 0.06", "C -0.65 -3.85 -0.23", "C 0.62 -4.58 -0.29", "C -1.94 -1.76 -0.01", "C -0.78 -2.47 -0.29"]}, "run_times": ["relaxation with r²SCAN+rVV10 in our DFT code (2 atoms): 4 s on 8 vCPUs (AMD EPYC).", "starting structures, relaxed by the learned potential PET-MAD-S 1.6 (70 atoms): 54 s on 4 vCPUs (AMD EPYC).", "r²SCAN+rVV10 relaxations in our DFT code, with searches for lower electronic states, 8 runs (70 to 71 atoms): 152 to 810 s each on 16 vCPUs (AMD EPYC, Intel Xeon).", "a search for resting places and paths, by the learned potential PET-MAD-S 1.6 (71 atoms): 422 s on 8 vCPUs (Intel Xeon).", "r²SCAN+rVV10 climbing elastic band in our DFT code, with a search for lower electronic states at its top, 5 runs (71 atoms): 755 to 3,314 s each on 16 vCPUs (AMD EPYC, Intel Xeon).", "single points in our DFT code, with searches for lower electronic states, by r²SCAN+rVV10, rev-vdW-DF2, RPBE, 4 runs (1 to 71 atoms): 296 to 516 s each on 16 vCPUs (AMD EPYC).", "HSE06+rVV10 single point in our DFT code, started from r²SCAN+rVV10's, with searches for lower electronic states, 2 runs (71 atoms): 32 to 41 s each on one H100.", "single points in our DFT code, with searches for lower electronic states, by r²SCAN+rVV10 (70 atoms): 492 s on 16 vCPUs (Intel Xeon).", "HSE06+rVV10 single point in our DFT code, started from r²SCAN+rVV10's, with searches for lower electronic states, 2 runs (1 to 70 atoms): 26 to 43 s each on one H200.", "r²SCAN+rVV10 relaxation of the solid metal in our DFT code (1 atoms): 36 s on 8 vCPUs (Intel Xeon)."]}